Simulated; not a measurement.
{"formula": "Ca2MgN2", "space_group": "P2_1/c", "property": "infrared spectrum", "method": {"name": "r²SCAN, from the harmonic vibrations at Γ and the Born charges", "program": "dft", "known_error": "In our tests of r²SCAN on 200 measured infrared and Raman lines of 41 crystals, half of the frequencies were within 1.6% and nine in ten within 7%, soft ones worst, but no intensity was compared with a measurement."}, "notes": ["By symmetry, the optical modes are 15Ag + 15Bg, seen in Raman spectra alone; and 14Au + 13Bu, seen in infrared spectra alone.", "Only a few kinds of bond are examined in naming a mode's motion, so it may also stretch others.", "The lines are at their harmonic, transverse frequencies. Stability away from Γ wasn't calculated. Intensities are areas, averaged over directions and for a mole of the formula as it's written. A relative one has the largest as 100, and is null where symmetry forbids the line. Brackets give the direction of the field that is absorbed. Only the main shares of the kinetic energy are given.", "The remaining notes are on the crystal's structure and ground state.", "The gap in r²SCAN is typically 20 to 30% too narrow, by our tests."], "structure": {"cell": {"a": 6.273, "b": 8.143, "c": 6.187, "beta": 97.3}, "sites": [["Ca", "4e", 0.0682, 0.1326, 0.1973], ["Ca", "4e", 0.3343, 0.6326, 0.9464], ["Mg", "4e", 0.3732, 0.1132, 0.8865], ["N", "4e", 0.2715, 0.5938, 0.558], ["N", "4e", 0.2793, 0.1577, 0.5504]], "relaxed_in": "r²SCAN", "starting_structure": "a calculated one from the Materials Project"}, "values": {"infrared_active_lines": 27, "strongest_line_cm-1": 423, "its_intensity_km_per_mol": 768, "total_intensity_km_per_mol": 4443, "highest_polar_longitudinal_frequency_cm-1": 598, "lines": [{"frequency_cm-1": 107, "symmetry": "Ag", "relative_intensity": null, "raman_active": true, "kinetic_energy": "Ca 74%"}, {"frequency_cm-1": 115, "symmetry": "Au (∥ b)", "relative_intensity": 1, "raman_active": false, "kinetic_energy": "Ca 67%, Mg 18%"}, {"frequency_cm-1": 128, "symmetry": "Bg", "relative_intensity": null, "raman_active": true, "kinetic_energy": "Ca 88%"}, {"frequency_cm-1": 132, "symmetry": "Bu (⊥ b)", "relative_intensity": 1, "raman_active": false, "kinetic_energy": "Ca 82%"}, {"frequency_cm-1": 161, "symmetry": "Bg", "relative_intensity": null, "raman_active": true, "kinetic_energy": "Ca 86%"}, {"frequency_cm-1": 162, "symmetry": "Au (∥ b)", "relative_intensity": 1, "raman_active": false, "kinetic_energy": "Ca 88%"}, {"frequency_cm-1": 165, "symmetry": "Ag", "relative_intensity": null, "raman_active": true, "kinetic_energy": "Ca 93%"}, {"frequency_cm-1": 173, "symmetry": "Ag", "relative_intensity": null, "raman_active": true, "kinetic_energy": "Ca 82%, Mg 16%"}, {"frequency_cm-1": 186, "symmetry": "Au (∥ b)", "relative_intensity": 0, "raman_active": false, "kinetic_energy": "Ca 81%, Mg 17%"}, {"frequency_cm-1": 199, "symmetry": "Bu (⊥ b)", "relative_intensity": 0, "raman_active": false, "kinetic_energy": "Ca 51%, Mg 37%"}, {"frequency_cm-1": 206, "symmetry": "Ag", "relative_intensity": null, "raman_active": true, "kinetic_energy": "Ca 82%"}, {"frequency_cm-1": 207, "symmetry": "Au (∥ b)", "relative_intensity": 2, "raman_active": false, "kinetic_energy": "Ca 82%"}, {"frequency_cm-1": 209, "symmetry": "Bu (⊥ b)", "relative_intensity": 0, "raman_active": false, "kinetic_energy": "Ca 91%"}, {"frequency_cm-1": 215, "symmetry": "Bg", "relative_intensity": null, "raman_active": true, "kinetic_energy": "Ca 67%, N 18%, Mg 15%"}, {"frequency_cm-1": 219, "symmetry": "Ag", "relative_intensity": null, "raman_active": true, "kinetic_energy": "Ca 76%"}, {"frequency_cm-1": 233, "symmetry": "Bg", "relative_intensity": null, "raman_active": true, "kinetic_energy": "Ca 84%"}, {"frequency_cm-1": 240, "symmetry": "Au (∥ b)", "relative_intensity": 7, "raman_active": false, "kinetic_energy": "Ca 70%, Mg 16%"}, {"frequency_cm-1": 251, "symmetry": "Bu (⊥ b)", "relative_intensity": 12, "raman_active": false, "kinetic_energy": "Ca 73%"}, {"frequency_cm-1": 255, "symmetry": "Bg", "relative_intensity": null, "raman_active": true, "kinetic_energy": "Ca 78%"}, {"frequency_cm-1": 259, "symmetry": "Au (∥ b)", "relative_intensity": 0, "raman_active": false, "kinetic_energy": "Mg 47%, Ca 33%, N 21%"}, {"frequency_cm-1": 272, "symmetry": "Ag", "relative_intensity": null, "raman_active": true, "kinetic_energy": "Ca 57%, Mg 32%"}, {"frequency_cm-1": 282, "symmetry": "Bg", "relative_intensity": null, "raman_active": true, "kinetic_energy": "Ca 87%"}, {"frequency_cm-1": 290, "symmetry": "Bu (⊥ b)", "relative_intensity": 63, "raman_active": false, "kinetic_energy": "Ca 47%, N 37%, Mg 16%"}, {"frequency_cm-1": 293, "symmetry": "Bu (⊥ b)", "relative_intensity": 31, "raman_active": false, "kinetic_energy": "Ca 51%, Mg 34%, N 15%"}, {"frequency_cm-1": 297, "symmetry": "Bg", "relative_intensity": null, "raman_active": true, "kinetic_energy": "Ca 40%, N 31%, Mg 29%"}, {"frequency_cm-1": 312, "symmetry": "Ag", "relative_intensity": null, "raman_active": true, "kinetic_energy": "N 42%, Mg 31%, Ca 27%"}, {"frequency_cm-1": 316, "symmetry": "Ag", "relative_intensity": null, "raman_active": true, "kinetic_energy": "Ca 65%, Mg 23%"}, {"frequency_cm-1": 325, "symmetry": "Au (∥ b)", "relative_intensity": 15, "raman_active": false, "kinetic_energy": "N 74%, Ca 26%"}, {"frequency_cm-1": 326, "symmetry": "Bg", "relative_intensity": null, "raman_active": true, "kinetic_energy": "N 64%, Mg 21%"}, {"frequency_cm-1": 329, "symmetry": "Bu (⊥ b)", "relative_intensity": 31, "raman_active": false, "kinetic_energy": "Ca 52%, Mg 29%, N 20%"}, {"frequency_cm-1": 335, "symmetry": "Au (∥ b)", "relative_intensity": 2, "raman_active": false, "kinetic_energy": "Ca 44%, Mg 36%, N 20%"}, {"frequency_cm-1": 346, "symmetry": "Ag", "relative_intensity": null, "raman_active": true, "kinetic_energy": "N 52%, Mg 43%", "motion": "stretches Mg–N"}, {"frequency_cm-1": 352, "symmetry": "Bg", "relative_intensity": null, "raman_active": true, "kinetic_energy": "Mg 54%, N 28%, Ca 18%"}, {"frequency_cm-1": 354, "symmetry": "Au (∥ b)", "relative_intensity": 0, "raman_active": false, "kinetic_energy": "N 60%, Ca 27%"}, {"frequency_cm-1": 360, "symmetry": "Bu (⊥ b)", "relative_intensity": 14, "raman_active": false, "kinetic_energy": "N 94%", "motion": "stretches Mg–N"}, {"frequency_cm-1": 364, "symmetry": "Ag", "relative_intensity": null, "raman_active": true, "kinetic_energy": "N 86%"}, {"frequency_cm-1": 369, "symmetry": "Ag", "relative_intensity": null, "raman_active": true, "kinetic_energy": "Mg 47%, N 37%, Ca 16%"}, {"frequency_cm-1": 370, "symmetry": "Bu (⊥ b)", "relative_intensity": 17, "raman_active": false, "kinetic_energy": "N 85%"}, {"frequency_cm-1": 375, "symmetry": "Bg", "relative_intensity": null, "raman_active": true, "kinetic_energy": "Mg 49%, N 31%, Ca 21%"}, {"frequency_cm-1": 377, "symmetry": "Au (∥ b)", "relative_intensity": 47, "raman_active": false, "kinetic_energy": "N 54%, Mg 32%", "motion": "stretches Mg–N"}, {"frequency_cm-1": 390, "symmetry": "Bu (⊥ b)", "relative_intensity": 68, "raman_active": false, "kinetic_energy": "Mg 46%, N 44%", "motion": "stretches Mg–N"}, {"frequency_cm-1": 391, "symmetry": "Au (∥ b)", "relative_intensity": 70, "raman_active": false, "kinetic_energy": "N 64%, Mg 32%"}, {"frequency_cm-1": 394, "symmetry": "Ag", "relative_intensity": null, "raman_active": true, "kinetic_energy": "N 81%"}, {"frequency_cm-1": 404, "symmetry": "Bg", "relative_intensity": null, "raman_active": true, "kinetic_energy": "N 55%, Mg 41%"}, {"frequency_cm-1": 420, "symmetry": "Bg", "relative_intensity": null, "raman_active": true, "kinetic_energy": "N 89%"}, {"frequency_cm-1": 423, "symmetry": "Bu (⊥ b)", "relative_intensity": 100, "raman_active": false, "kinetic_energy": "N 62%, Mg 37%"}, {"frequency_cm-1": 440, "symmetry": "Bg", "relative_intensity": null, "raman_active": true, "kinetic_energy": "N 80%, Mg 18%", "motion": "stretches Mg–N"}, {"frequency_cm-1": 442, "symmetry": "Au (∥ b)", "relative_intensity": 22, "raman_active": false, "kinetic_energy": "N 49%, Mg 48%", "motion": "stretches Mg–N"}, {"frequency_cm-1": 451, "symmetry": "Ag", "relative_intensity": null, "raman_active": true, "kinetic_energy": "N 60%, Mg 37%", "motion": "stretches Mg–N"}, {"frequency_cm-1": 463, "symmetry": "Au (∥ b)", "relative_intensity": 27, "raman_active": false, "kinetic_energy": "N 94%"}, {"frequency_cm-1": 463, "symmetry": "Ag", "relative_intensity": null, "raman_active": true, "kinetic_energy": "N 95%", "motion": "stretches Mg–N"}, {"frequency_cm-1": 472, "symmetry": "Bu (⊥ b)", "relative_intensity": 39, "raman_active": false, "kinetic_energy": "N 90%", "motion": "stretches Mg–N"}, {"frequency_cm-1": 509, "symmetry": "Ag", "relative_intensity": null, "raman_active": true, "kinetic_energy": "N 89%"}, {"frequency_cm-1": 513, "symmetry": "Bg", "relative_intensity": null, "raman_active": true, "kinetic_energy": "N 87%", "motion": "stretches Mg–N"}, {"frequency_cm-1": 523, "symmetry": "Bg", "relative_intensity": null, "raman_active": true, "kinetic_energy": "N 92%"}, {"frequency_cm-1": 526, "symmetry": "Au (∥ b)", "relative_intensity": 0, "raman_active": false, "kinetic_energy": "N 99%", "motion": "stretches Mg–N"}, {"frequency_cm-1": 533, "symmetry": "Bu (⊥ b)", "relative_intensity": 5, "raman_active": false, "kinetic_energy": "N 79%, Mg 17%", "motion": "stretches Mg–N"}]}, "ground_state": {"method": "r²SCAN", "program": "dft", "energy_above_hull_meV_per_atom": 61, "magnetic_order": "none"}, "notes_on_the_results": {"notes": ["The Born charges, as means over directions and each element's atoms, are 2.07 for Ca, 1.63 for Mg and −2.88 for N."]}, "run_times": {"this_property": ["r²SCAN DFPT Γ-point phonons, permittivity and Born charges with their ground state (20 atoms, 60 k-points, further k-points of its own for the field's response): 2.0 min on 16 vCPUs (Intel Xeon)."]}}